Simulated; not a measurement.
{"formula": "Ba2CrNbS6", "space_group": "C2/m", "property": "electric field gradients and quadrupole couplings", "method": {"name": "r²SCAN", "program": "dft", "known_error": "In our tests on 74 crystals, none a known magnet or with a U, 83 quadrupole couplings lay typically 10% from the measured ones, but small ones can be far off, and in four salts with nearly degenerate d orbitals Fe's Mössbauer splittings were mostly 1.6 to 3 times too large."}, "notes": ["The gradients are for atoms at rest. Vzz is the tensor's principal value of largest size. A coupling is the size of eQVzz/h, for the isotope's tabulated quadrupole moment Q (Stone, IAEA, INDC(NDS)-0833, 2021). A site's number counts its element's sites in the structure's order.", "The gradients are those of the magnetic state, whose order, uneven filling of the orbitals or slight distortion can give a site a gradient or an asymmetry that the structure's symmetry forbids. Where it makes a site's atoms differ, the largest is given. An NQR line leaves out the hyperfine field of that order, which would split it.", "The remaining notes are on the crystal's structure and ground state.", "r²SCAN can choose the wrong magnetic order, or give one to a crystal that really has none."], "caution": "Some of these results are doubtful; see the notes after them.", "values": {"sites": {"Ba1": {"Vzz_1e21_V_per_m2": 5.32, "asymmetry": 0.21, "isotope": "137Ba", "quadrupole_coupling_size_MHz": 30.3, "highest_NQR_line_MHz": 15.3}, "Ba2": {"Vzz_1e21_V_per_m2": -2.79, "asymmetry": 0.91, "isotope": "137Ba", "quadrupole_coupling_size_MHz": 15.9, "highest_NQR_line_MHz": 8.98}, "Cr": {"Vzz_1e21_V_per_m2": -0.48, "asymmetry": 0.85, "isotope": "53Cr", "quadrupole_coupling_size_MHz": 1.73, "highest_NQR_line_MHz": 0.963}, "Nb1": {"Vzz_1e21_V_per_m2": -0.61, "asymmetry": 0.63, "Vzz_axis": "towards a neighbouring S", "isotope": "93Nb", "quadrupole_coupling_size_MHz": 4.76, "highest_NQR_line_MHz": 0.767}, "Nb2": {"Vzz_1e21_V_per_m2": -4.96, "asymmetry": 0.38, "Vzz_axis": "at 46° to its shortest bond (to S)", "isotope": "93Nb", "quadrupole_coupling_size_MHz": 38.4, "highest_NQR_line_MHz": 6.33}, "S1": {"Vzz_1e21_V_per_m2": 5.18, "asymmetry": 0.12, "isotope": "33S", "quadrupole_coupling_size_MHz": 8.69, "highest_NQR_line_MHz": 4.35}, "S2": {"Vzz_1e21_V_per_m2": 4.45, "asymmetry": 0.36, "isotope": "33S", "quadrupole_coupling_size_MHz": 7.46, "highest_NQR_line_MHz": 3.81}, "S3": {"Vzz_1e21_V_per_m2": 5.5, "asymmetry": 0.09, "isotope": "33S", "quadrupole_coupling_size_MHz": 9.23, "highest_NQR_line_MHz": 4.62}, "S4": {"Vzz_1e21_V_per_m2": 4.91, "asymmetry": 0.43, "isotope": "33S", "quadrupole_coupling_size_MHz": 8.24, "highest_NQR_line_MHz": 4.25}}}, "structure": {"cell": {"a": 11.84, "b": 6.819, "c": 12.382, "beta": 112.58}, "sites": [["Ba", "4i", 0.1276, 0, 0.3667], ["Ba", "4i", 0.2868, 0, 0.8772], ["Cr", "4i", 0.4266, 0, 0.2432], ["Nb", "2a", 0, 0, 0], ["Nb", "2d", 0, 0.5, 0.5], ["S", "4i", 0.222, 0, 0.1001], ["S", "4i", 0.3671, 0, 0.6106], ["S", "8j", 0.0147, 0.2516, 0.8652], ["S", "8j", 0.1226, 0.257, 0.6425]], "relaxed_in": "r²SCAN", "starting_structure": "a calculated one from the Alexandria database"}, "ground_state": {"method": "r²SCAN", "program": "dft", "energy_above_hull_meV_per_atom": 24, "magnetic_order": "antiferromagnetic"}, "notes_on_the_results": {"notes": ["By Löwdin's projections, Nb1's d orbitals hold 3.79 electrons, and dxy + dx²−y² − (dxz + dyz)/2 − dz² is −0.01, with z along the axis of Vzz; Nb2's d orbitals hold 3.77 electrons, and dxy + dx²−y² − (dxz + dyz)/2 − dz² is −0.12, with z along the axis of Vzz. These counts move charge from anions to cations, so they compare only between sites with like neighbours, and to about 0.03 electron. A positive imbalance makes Vzz more positive, but uneven p orbitals, which aren't counted, often outweigh it.", "Where the asymmetry is near 1, Vzz's sign and axis say little.", "The remaining notes are on the crystal's structure and ground state.", "The crystal's relaxation began in space group R-3m with 20 atoms in the primitive cell, and didn't keep that symmetry.", "Without a U, the gap in r²SCAN of a compound with moments on an open d shell can be several times too narrow."]}, "run_times": {"this_property": ["r²SCAN single point with electric field gradients (40 atoms, 48 k-points, spin-polarised): 52 s on 16 vCPUs (AMD EPYC).", "r²SCAN single point (40 atoms, 48 k-points, spin-polarised): 71 s on 16 vCPUs (AMD EPYC).", "Together these used 33 vCPU-minutes."]}}